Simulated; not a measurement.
{"formula": "CaWO4", "space_group": "I4_1/a", "property": "core-level shift in X-ray photoemission", "of": {"line": "O 1s", "reference": "IrO₂, in space group 136"}, "method": {"name": "r²SCAN without spin–orbit coupling, with a core electron taken out of one atom in a supercell of 96 atoms, and the valence electrons relaxed (ΔSCF). Our own script subtracts the reference crystal's result", "program": "VASP 6.6.1, with our DFT code and pydefect 0.10.1 for a charged supercell's images", "known_error": "In our tests on 16 lines of oxides with a gap, 11 shifts were 0.4 to 1.5 eV above the measured ones, by 1.1 on average, and the others, which were Ti's and those of the narrow-gap Bi₂O₂Se, were up to 0.8 below them."}, "notes": ["The hole leaves the supercell charged. The screening part includes a correction of +0.53 eV for its periodic images, with the electrons' permittivity of 3.6 that our DFT code gives in r²SCAN.", "Counted from the valence band's top, as the known error's measurements of such crystals are too, a shift tells as much of that top as of the atom's charge. Counted from the Fermi level, as most spectra are, the line would lie higher by up to that top's real distance from the conduction band. The top is r²SCAN's, whose error differs between kinds of state, so a small shift between two crystals with unlike tops may be the functional's.", "A positive shift is a higher binding energy than the reference's. The initial-state part is from the level's depth in the ground state, and the screening part is positive where the hole is screened less well than in the reference. Satellites, vibrations and surfaces are left out.", "The level's depth is from the crystal's own cell, and the screening part from two runs of the supercell with the same settings, with the hole and without. There the hole's atom is a species of its own, and the others may have softer PAW files.", "The reference was calculated at its measured structure.", "The remaining notes are on the crystal's structure and ground state.", "In a wide-gap oxide of Ti, V, Nb, Ta, Mo or W, the gap in r²SCAN is typically 0 to 15% below the measured edge of absorption, by our tests."], "structure": {"origin_choice": 2, "cell": {"a": 5.243, "c": 11.342}, "sites": [["Ca", "4a", 0, 0.25, 0.125], ["W", "4b", 0, 0.25, 0.625], ["O", "16f", 0.1533, 0.0086, 0.711]], "relaxed_in": "r²SCAN", "starting_structure": "a measured one from the Crystallography Open Database"}, "values": {"binding_energy_from_the_valence_band_top_eV": 528.13, "binding_energy_shift_eV": -1.87, "initial_state_part_eV": -3.49, "screening_part_eV": 1.63, "counted_from": "the valence band's top", "reference_counted_from": "the Fermi level"}, "ground_state": {"method": "r²SCAN", "program": "our DFT code", "energy_above_hull_meV_per_atom": 0, "magnetic_order": "none"}, "notes_on_the_results": {"notes": ["The remaining notes are on the crystal's structure and ground state.", "An estimate puts this formula's other structure higher. It rests on a stored DFT result in our DFT code's r²SCAN+rVV10, shifted by a fit to the scale of our DFT code's r²SCAN. Only the shift depends on a structure that a learned potential relaxed."]}, "run_times": {"this_property": ["Our DFT code, r²SCAN DFPT permittivity and Born charges with their ground state (12 atoms, 75 k-points, further k-points of its own for the field's response): 5 s on 16 vCPUs (AMD EPYC).", "pydefect, image-charge correction: 2 s on 4 vCPUs (AMD EPYC).", "Its runs, timed or not, include those on its reference."]}}